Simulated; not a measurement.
{"formula": "Ba2YTaO6", "space_group": "Fm-3m", "property": "elastic stiffness", "method": {"name": "r²SCAN, from the stresses under strains of about 1% with the atoms relaxed, at 0 K", "program": "dft", "known_error": "In our tests of r²SCAN on semiconductors and insulators without moments, the bulk modulus was typically 6% from the measured one (167 crystals), and the shear modulus 4%, mostly too high (57)."}, "notes": ["The constants are the independent ones, in Voigt's notation.", "The first three moduli are a polycrystal's, as Hill's means of Reuss's and Voigt's bounds, and they give the sound speeds and the Debye temperature. The hydrostatic bulk modulus is a single crystal's, in the limit of zero pressure. The minimum conductivity is Cahill's estimate of what vibrations alone would carry in the same solid fully disordered, at high temperature, and isn't the crystal's.", "An elastically stable crystal can still have unstable vibrations.", "The values leave out spin–orbit coupling.", "The remaining notes are on the crystal's structure and ground state.", "In a wide-gap oxide of Ti, V, Nb, Ta, Mo or W, the gap in r²SCAN is typically 0 to 15% below the measured edge of absorption, by our tests."], "structure": {"cell": {"a": 8.458}, "sites": [["Ba", "8c", 0.25, 0.25, 0.25], ["Y", "4a", 0, 0, 0], ["Ta", "4b", 0.5, 0.5, 0.5], ["O", "24e", 0.2643, 0, 0]], "relaxed_in": "r²SCAN", "starting_structure": "a calculated one from the Materials Project"}, "values": {"bulk_modulus_GPa": 151, "shear_modulus_GPa": 87.6, "young_modulus_GPa": 220, "poisson_ratio": 0.26, "elastically_stable": true, "elastic_constants_GPa": {"C11": 302, "C12": 75.3, "C44": 73.6}, "density_g_per_cm3": 7.03, "hydrostatic_bulk_modulus_GPa": 151, "bulk_modulus_bounds_GPa": [151, 151], "shear_modulus_bounds_GPa": [85.7, 89.5], "universal_anisotropy_index": 0.23, "bulk_over_shear_modulus": 1.72, "young_moduli_along_x_y_z_GPa": [272, 272, 272], "linear_compressibilities_along_x_y_z_per_TPa": [2.21, 2.21, 2.21], "longitudinal_sound_speed_km_per_s": 6.17, "transverse_sound_speed_km_per_s": 3.53, "mean_sound_speed_km_per_s": 3.92, "debye_temperature_K": 472, "minimum_lattice_thermal_conductivity_W_per_m_K": 1.2}, "measured": ["The measured bulk modulus is 157 ± 16 GPa, by high-pressure x-ray diffraction, on a powder (Lufaso et al., Chemical Communications, 2006).", "Crystals usually soften as they warm, so a modulus that is measured at room temperature tends to lie below the true one at 0 K."], "ground_state": {"method": "r²SCAN", "program": "dft", "energy_above_hull_meV_per_atom": 0, "magnetic_order": "none"}, "run_times": {"this_property": ["r²SCAN relaxation in a fixed cell for the elastic constants, 2 runs (10 atoms, 5×5×5 k-mesh, 5 steps): 35 to 44 s each on 4 vCPUs (AMD EPYC)."]}}